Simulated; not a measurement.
{"formula": "Mg2HgZnS4", "space_group": "I-42m", "property": "point defect", "of": {"defect": "Zn on Mg's site"}, "method": {"name": "r²SCAN supercell at one k-point, searched from several starting structures in PBEsol, corrected for its size, and set against HSE06's band edges", "program": "VASP 6.6.1, with our DFT code for the band edges and the permittivity, and pydefect 0.10.1 for the correction"}, "notes": ["Charges from +2 to −2 were calculated, in a supercell of 48 atoms whose images lie 10.6 Å apart. There, at one mean-value k-point, away from Γ, VASP relaxed 14 defect structures with PBEsol, and then, with r²SCAN, the best at each charge that the defect held. A relaxation stops, often at its first step in the second functional, once it is predicted to gain under 4 meV more in the first or 8 meV in the second, and that gain is counted. One that runs out of steps may have up to 50 meV left. The size correction (after Kumagai and Oba) uses a static permittivity of 9.2 to 9.3 by axis.", "The remaining notes are on the crystal's structure and ground state.", "The gap in r²SCAN is typically 20 to 30% too narrow, by our tests."], "caution": "Some of these results are doubtful; see the notes after them.", "structure": {"cell": {"a": 5.691, "c": 11.155}, "sites": [["Mg", "4d", 0, 0.5, 0.25], ["Hg", "2a", 0, 0, 0], ["Zn", "2b", 0, 0, 0.5], ["S", "8i", 0.2326, 0.2326, 0.374]], "relaxed_in": "r²SCAN", "starting_structure": "a calculated one from the Alexandria database"}, "values": {"host_band_gap_eV": 2.79, "stable_charges": [2, 0], "further_charges_may_be_stable": true, "transition_levels": [{"charges": "+2/0", "above_valence_band_eV": 0.12, "below_conduction_band_eV": 2.67}], "formation_energy_with_fermi_level_at_valence_band_top_eV": {"+2": -0.22, "0": 0.02}, "formation_energy_with_fermi_level_in_mid_gap_eV": 0.02, "growth_for_these_energies": {"favours_the_defect": "most", "chemical_potentials_from_elements_at_0_K_eV": {"Zn": -1.48, "Mg": -2.87}, "in_equilibrium_with": ["the phases into which the crystal would decompose, in its place", "solid MgS from the Materials Project", "solid ZnS from the Materials Project"]}}, "ground_state": {"method": "r²SCAN", "program": "our DFT code", "energy_above_hull_meV_per_atom": 29, "magnetic_order": "none"}, "notes_on_the_results": {"notes": ["Aligned by the mean electrostatic potential, HSE06's valence-band top lies 0.43 eV below r²SCAN's, and its conduction-band bottom 0.18 eV above r²SCAN's, whose gap is 2.18 eV with the supercell's settings. These values leave out spin–orbit coupling, which hardly changes the ground state's gap. Unless it is said below, a deep level stays put while those edges move, so its depth changes by that edge's shift.", "The level (+2/0) takes more than one electron at once, but there the charge +1 lies 0.06 eV higher with its hole self-trapped (and its self-interaction taken out), so near that a negative U isn't shown.", "At a charge of 0, it has 4 S at 2.35 Å, where Mg had 4 S at 2.45 Å. At a charge of +2, it has 4 S at 2.24 to 2.45 Å, where Mg had 4 S at 2.45 Å, and lies 0.5 Å off the site, and one S atom has moved 1.1 Å off its site, and two S have formed a bond of 2.13 Å.", "These energies put the crystal 29 meV per atom above its competing phases of other formulas, which is within the functional's error, so it is taken as level with them, which narrows the chemical potentials' range or fixes them.", "That near the valence-band top, and at so high a charge, (+2/0) may not lie in the gap at all, given the error of the correction for the cell's size.", "These further numbers aren't settled. The distortion that traps the hole costs 0.82 eV, so that its light would peak at 1.91 eV.", "With the Fermi level at the valence-band top, the formation energy is −0.05 eV at a charge of +1. By these runs that charge is never stable.", "With the Fermi level less than 0.11 eV above the valence-band top its energy is below zero, so it would form until it had pushed the Fermi level back.", "The level (+2/0) lies inside r²SCAN's own valence band, and would leave the gap if it moved with that edge to HSE06's. An electron that might trap itself beside it wasn't sought. This Zn has no valence electron left to give once the defect's charge is 0, so at +2 the further holes are on the host's atoms. Only the nearest neighbours are listed, so longer bonds may be left out. HSE06 often makes so wide a gap too narrow, by a few tenths of an eV or, in the widest, by over 2 eV, so levels may lie further from one edge or both than is given, and one just inside the true gap may be missed. The edges' error also passes into the formation energies of charged states, and of those with a shallow or localised carrier."], "on_the_method": {"known_error": "This sort of defect wasn't checked systematically, but donors' levels deeper than 0.1 eV were 0.4 eV from measured ones on average, and anion vacancies' 0.6 eV; formation energies were 0.5 eV off for Schottky and Frenkel pairs, nearly all in halides, and a like calculation of neutral oxygen vacancies was 0.8 eV off."}}, "run_times": {"this_property": ["Our DFT code, r²SCAN single point (8 atoms, 75 k-points): 4 s on 4 vCPUs (AMD EPYC).", "Our DFT code, HSE06 single point (8 atoms, 75 k-points): 25 s on 16 vCPUs (AMD EPYC).", "Our DFT code, r²SCAN single point with band energies (8 atoms, 5×5×5 k-mesh, bands at 4 k-points): 6 s on 4 vCPUs (AMD EPYC).", "Our DFT code, r²SCAN DFPT Γ-point phonons, permittivity and Born charges with their ground state (8 atoms, 75 k-points, further k-points of its own for the field's response): 23 s on 16 vCPUs (AMD EPYC).", "pydefect, finite-size charge corrections, 15 runs: 2 to 4 s each on 4 vCPUs, summing to 36 s.", "Its runs, timed or not, include those on the perfect crystal, and any on an element, but not those behind its hull of competing phases."]}}